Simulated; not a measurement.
{"formula": "LuIrH3", "space_group": "Cmcm", "property": "Bader charges", "method": {"name": "r²SCAN, with Bader's analysis of the density", "program": "our DFT code", "known_error": "In our tests on over 100 crystals, our DFT code's and VASP's mean charges of an element differed by 0.01 e in the median, and by about 0.3 e at most, in perchlorates, where our DFT code's match a calculation with all the electrons."}, "notes": ["Sites are numbered by element in the order of the structure's list, and are given only where an element's atoms differ by 0.05 e or more.", "A Bader charge is not an oxidation state: in a salt it's usually smaller, and in an alloy it also counts how the atoms share the space.", "Our own script averages the atoms' charges, and gives any maximum of the density on a bond between two like atoms of a non-metal or metalloid to those atoms.", "Electrons between the atoms, as in an electride, count as an atom's unless the density has a maximum there.", "The values leave out spin–orbit coupling."], "structure": {"cell": {"a": 3.786, "b": 11.087, "c": 4.558}, "sites": [["Lu", "4c", 0, 0.125, 0.25], ["Ir", "4c", 0, 0.4154, 0.25], ["H", "4c", 0, 0.9141, 0.25], ["H", "8f", 0, 0.31, 0.5071]], "relaxed_in": "r²SCAN", "starting_structure": "a calculated one from the Alexandria database"}, "values": {"mean_charges_e": {"Lu": 1.9, "Ir": -0.78, "H": -0.37}, "charges_of_unlike_sites_e": {"H1": -0.3, "H2": -0.41}, "mean_basin_volumes_Å3": {"Lu": 12.7, "Ir": 20.1, "H": 5.0}}, "ground_state": {"method": "r²SCAN", "program": "our DFT code", "energy_above_hull_meV_per_atom": 0, "magnetic_order": "none"}, "run_times": {"this_property": ["Our DFT code, r²SCAN single point with Bader charges (10 atoms, 900 k-points): 54 s on 4 vCPUs (Intel Xeon)."]}}